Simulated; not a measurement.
{"formula": "U6ON5", "space_group": "C2/m", "property": "relaxed structure and formation energy", "method": {"name": "r²SCAN", "program": "dft", "known_error": "On compounds of Pa to Cm in our tests, with or without rVV10, it missed over 50 measured formation enthalpies by 0.07 to 0.08 eV per atom and 147 volumes by 2.2% on average. Its competing phases and elements may have used any of our builds. Put on one zero, their energies agreed within 0.13 meV per atom in nine of ten, but about one magnetic run in fifty ended in another state."}, "notes": ["A learned potential took the relaxation's first steps, and DFT finished it. No distortion of lower symmetry was looked for, except any that an order of spins or orbitals brings, so the crystal may be unstable against one.", "The values with spin–orbit coupling rest on a further run, with no atom moved and the spins started along c. All the others leave it out. With Pa to Cm we haven't tested the coupling's effect on the formation energy against measurement, and it can differ much between functionals and between programs.", "The hull is built from a list of measured and predicted phases of these elements, in the same method. Most of those were relaxed by a learned potential and then loosely by DFT, which in a few left the potential's cell as it was.", "In our tests the cohesive energies of Th to Cm missed by up to 1 eV per atom.", "The states at the Fermi level are averaged over about 0.1 eV.", "A label such as U1 counts that element's sites, in the structure's order.", "The formation energy is relative to α-U, O₂ molecules and N₂ molecules.", "Our list of phases has no other structure of this formula, so none was compared.", "A partly filled 5f shell has several states in r²SCAN, and a calculation can end in one that is up to 0.1 eV per atom above the lowest, with another gap and another ranking of the magnetic orders. In our tests, r²SCAN's volumes for metals with moments on uranium ran from 4% too small to 7% too large. In our tests against measurement, r²SCAN bound U₂N₃ too strongly, by 0.12 to 0.15 eV per atom, though it had UN's formation energy right.", "The moments on uranium are the spins alone, without the orbital moment, which opposes the spin and is usually as large or larger. The real moments on uranium, and their order, may be quite different, and in many such metals they vanish.", "Uranium has no stable isotope, so this crystal is radioactive.", "DFT can miss strong correlation in the 5f bands of uranium, so the real states at the Fermi level may be quite different.", "r²SCAN can give a metal moments that are too large, or that the real one lacks, and can choose the wrong order."], "structure": {"cell": {"a": 5.873, "b": 10.164, "c": 6.232, "beta": 108.25}, "sites": [["U", "4i", 0.251, 0, 0.748], ["U", "8j", 0.2489, 0.3326, 0.7491], ["O", "2a", 0, 0, 0], ["N", "2d", 0, 0.5, 0.5], ["N", "4g", 0, 0.3335, 0], ["N", "4h", 0, 0.1685, 0.5]], "relaxed_in": "r²SCAN", "before_relaxation": {"source": "a calculated one from the Alexandria database", "space_group": "C2/m", "cell": {"a": 5.96, "b": 10.326, "c": 5.955, "beta": 109.48}, "sites": [["U", "4i", 0.2509, 0, 0.7477], ["U", "8j", 0.2491, 0.3326, 0.7497], ["O", "2a", 0, 0, 0], ["N", "2d", 0, 0.5, 0.5], ["N", "4g", 0, 0.3337, 0], ["N", "4h", 0, 0.1685, 0.5]]}}, "values": {"formation_energy_eV_per_atom": -1.71, "energy_above_hull_meV_per_atom": 15, "cohesive_energy_eV_per_atom": 6.67, "band_gap_eV": 0.0, "states_at_fermi_level_per_eV_per_atom": 0.62, "unenhanced_sommerfeld_coefficient_mJ_per_K2_per_mol_of_atoms": 1.47, "density_g_per_cm3": 14.24, "volume_Å3_per_atom": 14.72, "magnetic_order": "antiferromagnetic", "kind_of_order_is_decided_in_this_method": true, "net_moment_μB_per_formula_unit": 0.0, "formation_energy_with_spin_orbit_eV_per_atom": -1.742, "band_gap_with_spin_orbit_eV": 0.0, "states_at_fermi_level_with_spin_orbit_per_eV_per_atom": 0.75, "dimensions_of_bonding": 3, "is_polar": false, "nearest_neighbours_Å": {"U–N": 2.43, "U–O": 2.46}, "neighbours": {"U1": "5 N (1 at 2.44 and 4 at 2.46 Å) and 1 O at 2.47 Å [UN₅O octahedron]", "U2": "5 N (1 at 2.43 and 4 at 2.45 Å) and 1 O at 2.46 Å [UN₅O octahedron, angles 87 to 93°]", "O": "6 U (4 at 2.46 and 2 at 2.47 Å)", "N1": "6 U (2 at 2.44 and 4 at 2.45 Å)", "N2": "6 U (4 at 2.45 and 2 at 2.46 Å)", "N3": "6 U (2 at 2.43, 2 at 2.45 and 2 at 2.46 Å)"}, "shortest_distances_of_other_pairs_Å": {"U–U": 3.38}, "lowest_mixture_of_other_formulas": [{"formula": "UN", "space_group": "R-3m", "share_of_atoms": 0.833, "formation_energy_eV_per_atom": -1.516, "structure_is_from": "the Materials Project"}, {"formula": "UO2", "space_group": "Cmce", "share_of_atoms": 0.125, "formation_energy_eV_per_atom": -3.691, "structure_is_from": "our own calculations"}, {"formula": "U", "share_of_atoms": 0.042}], "energy_above_that_mixture_meV_per_atom": 15}, "notes_on_the_results": {"notes": ["Through its 1 O and 5 N, each U shares edges with 12 U, and corners with 6 U (U–N/O–U 179 to 180°)."]}, "run_times": {"relaxation_and_ground_state": ["The learned potential PET-OMat, first guess at the structure, which DFT may not use (12 atoms): 8 s on 4 vCPUs (AMD EPYC).", "r²SCAN single point, 2 runs (12 atoms): 10 s (192 k-points, light settings) and 13 s (4×4×4 k-mesh, spin-polarised) on 4 vCPUs (AMD EPYC).", "r²SCAN single point, 30 runs (spin-polarised): from 9 s (12 atoms, 192 k-points, light settings) to 46 s (48 atoms, 48 k-points, light settings) on 16 vCPUs (AMD EPYC), summing to 8.2 min.", "r²SCAN relaxation, 6 runs (spin-polarised): from 2.9 min (12 atoms, 240 k-points, 6 steps) to 4.7 min (24 atoms, 252 k-points, 4 steps) on 16 vCPUs (AMD EPYC), summing to 23 min.", "r²SCAN single point (24 atoms, 100 k-points, spin-polarised, light settings): 43 s on 16 vCPUs (AMD EPYC).", "r²SCAN single point with band energies (12 atoms, 567 k-points, bands at 366 k-points, spin-polarised): 58 s on 16 vCPUs (AMD EPYC).", "r²SCAN single point with density of states (12 atoms, 5×5×5 k-mesh, 10×10×10 k-mesh for the density of states, spin-polarised): 29 s on 16 vCPUs (AMD EPYC).", "r²SCAN+SOC single point with density of states (12 atoms, 5×5×5 k-mesh, 10×10×10 k-mesh for the density of states): 75 s on 16 vCPUs (AMD EPYC).", "Together these used 9.2 vCPU-hours."]}}